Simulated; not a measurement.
{"conductor": "RuAl (CsCl type)", "boundary": "Σ9 (221)[1-10] symmetric tilt boundary", "disorientation_deg": 38.9, "guest": "Cl in place of Ru", "series": ["The resistance that guests add to the Σ9 (221)[1-10] symmetric tilt boundary of RuAl (CsCl type)", "The resistance that Cl adds to conductors' grain boundaries"], "method": "Landauer transmission at zero bias between two semi-infinite perfect crystals, from plane-wave PAW DFT in our DFT code, in r²SCAN, PBEsol and LAK (the meta-GGA of Lebeda, Aschebrock and Kümmel), all on one structure. The junction's potential comes from a slab of 97 atoms, with about 15 Å or more of each crystal, k-points that span 38 Å or more, a Gaussian smearing of 0.1 eV and no search for lower electronic states. Each crystal's potential comes from a bulk run of its own. The plane waves fade out smoothly around 450 eV in r²SCAN, 390 eV in PBEsol and 570 eV in LAK. The conductance per area, G, is averaged over the electrons' energies at 300 K, with the atoms at rest, and is summed over 649 inequivalent k-points in r²SCAN, which the program refined. With G₁ and G₂ the perfect crystals' ballistic conductances, the specific resistance is 1/G − (1/G₁ + 1/G₂)/2, a formula that takes the arriving electrons' directions to be randomised. 1 fΩ m² is 10⁻¹⁵ Ω m². Those sizes and methods are of the cell with 3.75 guests per nm². The clean boundary has the same cutoffs, in its own repeat.", "structure_found_by": "The clean boundary is flat, ordered and at 0 K. 1,009 trials on interatomic potentials, ranked by the learned potential PET-MAD, proposed its forms, at the crystal's own composition. r²SCAN relaxed the best in a periodic bicrystal, whose boundaries are about 12 Å apart, and this is the lowest that ended soundly, or the simplest that ties with it. It was then set between two perfect crystals at r²SCAN's lattice, which were held at the offset of that bicrystal's grains, and r²SCAN relaxed the 19 Å between them again, in a slab with about 7 Å or more of each. At 1.25 guests per nm², a learned potential proposed the guest's sites, r²SCAN relaxed 4 of them, and the lowest sound one was taken. Each denser cell starts from that site in a smaller repeat, with no new search, so it needn't be the lowest form at its coverage, and whether it would form wasn't calculated. Every cell was relaxed as a bicrystal with guests at one of its two boundaries, whose grains could part and slide, and then between perfect crystals as the clean one was. The guests are an ordered array, and not a random one. The dilute guest had no moment over 0.1 μB, so no cell has spin.", "tests": "On 15 ordered grain boundaries in 11 conductors, 25 Å of each crystal in the slab changed the resistance by at most 0.5%. Relaxing a region about 10 Å thicker around each of those boundaries changed its resistance by at most 2%. As a second code, SIESTA with TBtrans repeated 200 of our smaller ordered boundaries in PBEsol, on the same structures and by the same formula. Of those, 95 had a guest, and 183 were drawn at random. It gave no result on 2 more. Our DFT code's whole resistance differed from SIESTA's by a median 1.3%, and by at most 20%. In seven null tests, in which the guest was the host's own atom in a shaken supercell, the resistance came within 1.5% of the clean boundary's, and our margin for a real change is twice that. Without the refined run, what the guests add in the main method moved by a median 0.2% of the clean boundary's resistance, and by at most 3%, in 51 cells of 19 cases. A null test at copper's coherent twin was then 3.6% off, so without that run the margin is 7% at a boundary that reflects under a tenth.", "lab_check": "We found no usable measurement of what a known amount of an impurity adds to a boundary's resistance. On elemental metals' clean boundaries this method missed its lab check, as in earlier studies, since real polycrystals resisted up to several times as much.", "the_dilute_site": {"about": "In r²SCAN, PBEsol and RPBE, on r²SCAN's structures, scaled to each method's lattice, at a fixed length and at 0 K. A negative energy favours the boundary over the guest's lowest such site in the bulk. In 20 tests, twice the area moved such an energy by about 0.04 eV on average (3 to 6% of the mean size), and by 0.2 eV at most. The lab check above isn't of these energies.", "sort": "in place of Ru", "distance_from_the_boundary's_plane_A": 0.9, "segregation_energy_eV": {"r²SCAN": -1.84, "PBEsol": -1.67, "RPBE": -1.57}}, "by_coverage": [{"guests_per_nm2": 1.25, "guests'_spacing_along_their_rows_and_between_those_A": [8.9, 8.9], "doubts": ["Some of these results are doubtful; see the notes after them."], "results": {"r²SCAN": {"specific_resistance_fOhm_m2": 1.17, "conductance_per_fOhm_m2": 0.5267, "perfect_crystal's_ballistic_conductance_per_fOhm_m2": 1.38, "percent_of_channels_reflected": 61.8, "program's_estimate_of_the_k_sum's_error_in_the_conductance_percent": 0.8}, "PBEsol": {"specific_resistance_fOhm_m2": 1.11, "conductance_per_fOhm_m2": 0.5449, "perfect_crystal's_ballistic_conductance_per_fOhm_m2": 1.38, "percent_of_channels_reflected": 60.4, "program's_estimate_of_the_k_sum's_error_in_the_conductance_percent": 0.7}, "LAK": {"specific_resistance_fOhm_m2": 1.25, "conductance_per_fOhm_m2": 0.5059, "perfect_crystal's_ballistic_conductance_per_fOhm_m2": 1.38, "percent_of_channels_reflected": 63.2, "program's_estimate_of_the_k_sum's_error_in_the_conductance_percent": 0.8}}, "clean_boundary's_specific_resistance_fOhm_m2": {"r²SCAN": 0.85, "PBEsol": 0.819, "LAK": 0.901}, "added_resistance_fOhm_m2": {"r²SCAN": 0.322, "PBEsol": 0.29, "LAK": 0.349}, "added_as_percent_of_the_clean": {"r²SCAN": 38, "PBEsol": 35, "LAK": 39}, "agreement": "All 3 methods with a value have it raise the resistance, by 35% to 39%.", "in_r²SCAN": {"guest's_neighbours_within_1.25_times_its_shortest_bonds_A": {"Al": [2.37, 2.53, 2.83], "Ru": [2.38, 2.43, 2.51]}, "widening_over_the_clean_boundary_A": 0.11, "grains'_slide_from_the_start_A": 0.06, "largest_change_in_a_distance_under_3.5_A_from_the_start_A": 0.04, "guest's_Bader_charge_e": -0.87}, "notes_on_the_results": {"doubts": ["In r²SCAN and PBEsol and LAK this cell or the clean one lacks the second, refined self-consistent run, so their difference is less sure."]}}, {"guests_per_nm2": 3.75, "guests'_spacing_along_their_rows_and_between_those_A": [4.2, 6.3], "doubts": ["Some of these results are doubtful; see the notes after them."], "results": {"r²SCAN": {"specific_resistance_fOhm_m2": 1.87, "conductance_per_fOhm_m2": 0.3849, "perfect_crystal's_ballistic_conductance_per_fOhm_m2": 1.38, "percent_of_channels_reflected": 72.0, "program's_estimate_of_the_k_sum's_error_in_the_conductance_percent": 0.8}, "PBEsol": {"specific_resistance_fOhm_m2": 1.75, "conductance_per_fOhm_m2": 0.4033, "perfect_crystal's_ballistic_conductance_per_fOhm_m2": 1.38, "percent_of_channels_reflected": 70.8, "program's_estimate_of_the_k_sum's_error_in_the_conductance_percent": 0.8}, "LAK": {"specific_resistance_fOhm_m2": 2.01, "conductance_per_fOhm_m2": 0.3656, "perfect_crystal's_ballistic_conductance_per_fOhm_m2": 1.38, "percent_of_channels_reflected": 73.5, "program's_estimate_of_the_k_sum's_error_in_the_conductance_percent": 0.8}}, "clean_boundary's_specific_resistance_fOhm_m2": {"r²SCAN": 0.85, "PBEsol": 0.819, "LAK": 0.901}, "added_resistance_fOhm_m2": {"r²SCAN": 1.02, "PBEsol": 0.935, "LAK": 1.11}, "added_as_percent_of_the_clean": {"r²SCAN": 120, "PBEsol": 114, "LAK": 123}, "agreement": "All 3 methods with a value have it raise the resistance, by 114% to 123%.", "in_r²SCAN": {"guest's_neighbours_within_1.25_times_its_shortest_bonds_A": {"Al": [2.45, 2.47, 3.06], "Ru": [2.47, 2.48, 2.63, 2.76]}, "widening_over_the_clean_boundary_A": 0.33, "grains'_slide_from_the_start_A": 0.82, "largest_change_in_a_distance_under_3.5_A_from_the_start_A": 0.71, "guest's_Bader_charge_e": -0.84}, "notes_on_the_results": {"doubts": ["From its start at the searched site the grains slid by 0.8 Å, and neighbours' distances changed by up to 0.7 Å. So the boundary has changed its form, and the added resistance includes that.", "In r²SCAN and PBEsol and LAK this cell or the clean one lacks the second, refined self-consistent run, so their difference is less sure."]}}], "the_boundary": {"about": "In r²SCAN, for the clean boundary in the periodic bicrystal. A bond joins unlike atoms within 3.23 Å. An atom is disturbed if its neighbours lie, as a root mean square, over a tenth of the shortest bond from their places in either grain.", "lattice_constants_A": [2.983, 2.983, 2.983], "energy_J_m2": 1.582, "excess_volume_A3_per_A2": 0.28, "repeat's_area_A2": 26.7, "the_boundary's_plane_is": "a mirror", "disturbed_atoms_per_nm2": 41.2, "net_bonds_missing_per_nm2": 7.5, "shortest_distances_A": {"bicrystal": {"Al–Al": 2.75, "Al–Ru": 2.34, "Ru–Ru": 2.53}, "bulk": {"Al–Al": 2.98, "Al–Ru": 2.58, "Ru–Ru": 2.98}}}, "structure_at_3.75_guests_per_nm2": {"guest's_place_among_the_atoms_between_counted_from_0": 16, "repeat_in_the_plane_A": [[4.2186, 0.0, 0.0], [2.1093, 6.328, 0.0]], "lower_crystal": {"fills_the_heights_below_A": 2.872, "vectors_A": [[4.2186, 0.0, 0.0], [-2.1093, 6.328, 0.0], [0.0, -2.8124, 0.9943]], "atoms_A": [["Ru", 2.126, 0.041, 6.104], ["Al", 2.126, -0.662, 8.589]]}, "atoms_between_A": [["Ru", 4.234, 2.151, 3.117], ["Al", 2.127, 0.745, 3.626], ["Ru", 2.127, 5.668, 4.112], ["Al", 4.238, 4.26, 4.616], ["Ru", 2.131, 2.858, 5.107], ["Al", 4.239, 1.455, 5.608], ["Ru", 2.132, 0.039, 6.105], ["Al", 2.134, 4.954, 6.611], ["Ru", 4.252, 3.577, 7.097], ["Al", 2.133, 2.126, 7.582], ["Ru", 4.234, 0.718, 8.081], ["Al", 4.229, 5.695, 8.616], ["Ru", 2.11, 4.219, 9.149], ["Al", 4.264, 2.774, 9.433], ["Ru", 2.033, 1.488, 10.259], ["Al", 4.15, 0.074, 10.419], ["Cl", 3.041, 3.648, 11.365], ["Al", 1.992, 0.021, 12.332], ["Ru", 4.106, 1.394, 12.54], ["Al", 1.871, 2.699, 13.325], ["Ru", 4.015, 4.154, 13.588], ["Al", 1.906, 5.622, 14.139], ["Ru", 1.903, 0.644, 14.687], ["Al", 4.002, 2.055, 15.174], ["Ru", 1.88, 3.506, 15.656], ["Al", 3.999, 4.876, 16.142], ["Ru", 6.111, 6.291, 16.653], ["Al", 1.894, 1.384, 17.152], ["Ru", 4.0, 2.781, 17.647], ["Al", 1.894, 4.182, 18.141], ["Ru", 4.005, 5.592, 18.64], ["Al", 4.005, 0.669, 19.131], ["Ru", 1.897, 2.072, 19.637], ["Al", 4.004, 3.48, 20.127], ["Ru", 1.894, 4.884, 20.627], ["Al", 4.002, 6.288, 21.125], ["Ru", 4.002, 1.369, 21.621]], "upper_crystal": {"fills_the_heights_above_A": 21.871, "vectors_A": [[-4.2186, 0.0, 0.0], [2.1093, -6.328, 0.0], [0.0, 2.8124, 0.9943]], "atoms_A": [["Ru", 1.892, -0.742, 18.64], ["Al", 1.892, -0.039, 21.125]]}}, "run_times": ["r²SCAN relaxation between two leads, in our DFT code (65 atoms): 10 s on one H200.", "r²SCAN relaxation of a bicrystal and its third vector, in our DFT code, 2 runs (144 atoms): 50 to 96 s each on 32 vCPUs (AMD EPYC, AMD EPYC 9755).", "r²SCAN relaxation between two leads, in our DFT code, 2 runs (65 to 189 atoms): 163 to 244 s each on 32 vCPUs (AMD EPYC, Intel Xeon).", "r²SCAN transmission in our DFT code, 3 runs (97 to 285 atoms): 387 to 13,424 s each on 32 vCPUs (AMD EPYC 9755, Intel Xeon).", "PBEsol transmission in our DFT code, 3 runs (97 to 285 atoms): 211 to 3,549 s each on 32 vCPUs (AMD EPYC, AMD EPYC 9755).", "LAK transmission in our DFT code, in which at least one calculation stopped for want of memory (285 atoms): 441 s on 32 vCPUs (AMD EPYC).", "LAK transmission in our DFT code (285 atoms): 414 s on one H100.", "LAK transmission in our DFT code, 2 runs (97 atoms): 640 to 1,115 s each on 32 vCPUs (AMD EPYC 9755, Intel Xeon).", "r²SCAN relaxation of a bicrystal and its third vector, in our DFT code, 2 runs (48 atoms): 22 to 129 s each on 16 vCPUs (Intel Xeon 6975P-C)."]}